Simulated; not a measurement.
{"formula": "CoZn7", "space_group": "Fm-3m", "property": "magnetic ordering temperature, exchange couplings and magnons", "method": {"name": "r²SCAN linear response, with a classical Monte Carlo", "program": "The DFT code and UppASD 6.0.2"}, "notes": ["The spins are turned slightly, with all the electrons free to relax, and the energy is mapped on E = −Σ J e·e over pairs of unit vectors, so a positive J favours parallel spins.", "The Curie–Weiss temperature is much rougher than an ordering temperature, and can have the wrong sign where couplings compete.", "A coupling's neighbours are the number of such pairs that an atom of its first site has, on average.", "The remaining notes are on the crystal's structure and ground state.", "r²SCAN puts the magnetic metals Cr, Fe and Co too low in energy beside many of their compounds, so one that has been made can seem unstable, most of all where that element is among its competing phases.", "r²SCAN can give a metal moments that are too large, or that the real one lacks, and can choose the wrong order."], "caution": "Some of these results are doubtful; see the notes after them.", "structure": {"cell": {"a": 7.517}, "sites": [["Co", "4a", 0, 0, 0], ["Zn", "4b", 0.5, 0.5, 0.5], ["Zn", "24d", 0, 0.25, 0.25]], "relaxed_in": "r²SCAN", "starting_structure": "a calculated one from the Alexandria database"}, "values": {"curie_temperature_K": 296, "mean_field_temperature_K": 483, "curie_weiss_temperature_K": 483, "model_keeps_the_order": true, "magnon_bandwidth_meV": 322, "mean_spins_with_what_they_induce_μB": {"Co": 1.08}, "chief_couplings": [{"pair": "Co–Co", "distance_Å": 5.32, "neighbours": 12, "J_meV": 12.1}, {"pair": "Co–Co", "distance_Å": 10.63, "neighbours": 12, "J_meV": -0.5}, {"pair": "Co–Co", "distance_Å": 11.89, "neighbours": 24, "J_meV": -0.27}, {"pair": "Co–Co", "distance_Å": 15.03, "neighbours": 6, "J_meV": -0.6}]}, "ground_state": {"method": "r²SCAN", "program": "dft", "energy_above_hull_meV_per_atom": 74, "magnetic_order": "ferromagnetic"}, "notes_on_the_results": {"notes": ["In this calculation it is a metal.", "All of one atom's couplings add up to: Co +125 meV. The model fades them out between 12 and 24 Å, and each sum is of the faded ones, though the chief couplings are given whole.", "In the model this order is stable against every small turn, so no spiral, canting or other order lies lower. But the DFT code, with all the couplings that its k-mesh gives and none faded out, warned that the order is unstable. So it is doubtful that the order holds, though the model keeps it.", "Moments this small change their size as they turn, which the model leaves out, so the temperatures may be wrong by a factor of two or more.", "The magnons are from linear spin-wave theory without anisotropy, and the long waves depend too much on distant couplings to be settled. The higher magnons would be broadened by the electrons' spin flips. The model holds these small moments at a fixed size, so its magnons may be far off.", "The response is on a k-mesh of 1,024 points, with a smearing of 0.1 eV.", "A metal's distant couplings converge slowly. In our test on 142 metals of up to 16 atoms, by the force theorem, a k-mesh 1.5 times as fine, with the couplings faded out by 36 Å, changed the mean-field temperature by a median 1%. It changed those stiffnesses and magnon speeds that we would give as values by a median 3%, and one in ten by over 14%, and it reversed the order's stability against small turns in 9 of the metals."]}, "run_times": {"this_property": ["r²SCAN single point (8 atoms, 5×5×5 k-mesh, spin-polarised, light settings): 6 s on 4 vCPUs (AMD EPYC).", "r²SCAN single point with exchange couplings (8 atoms, 1,024 k-points, spin-polarised): 5.5 min on 4 vCPUs (Intel Xeon).", "UppASD, classical Heisenberg Monte Carlo temperature scan with the model's ground state and spin waves (1 spin and 277 couplings per cell, supercells of some thousands of spins): 4.5 min on 2 vCPUs (AMD EPYC).", "Together these used 31 vCPU-minutes."]}}